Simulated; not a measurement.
{"formula": "RbMgMoCl6", "space_group": "P312", "property": "refractive index and optical absorption", "method": {"name": "r²SCAN+U+rVV10 by independent particles, moved to HSE06's gap, without excitons, local fields, phonons or spin–orbit coupling", "program": "dft", "known_error": "We have no test on magnets, and in our tests on 54 other crystals with direct gaps over 1.2 eV, it missed the refractive index measured below the gap by 3% on average."}, "notes": ["In a magnet one shift for all transitions is crude, and those within an ion's own shell, which colour many such crystals, are missing.", "The onsets share the error of HSE06's gap. In our one test on a magnet of a 4d or 5d metal HSE06's gap was about 2 eV wider than the measured one, and in 44 magnetic insulators of 3d metals it missed by 0.7 eV on average.", "Coordinates of k are in the reciprocal axes of the conventional cell.", "The remaining notes are on the crystal's structure and ground state.", "r²SCAN+U+rVV10 can choose the wrong magnetic order, or give one to a crystal that really has none."], "caution": "The crystal's structure or ground state is in some doubt; see the notes after the results.", "values": {"refractive_index_at_long_wavelengths": 1.73, "electronic_permittivity": 3.0, "refractive_index_at_589_nm": 1.77, "refractive_index_at_589_nm_by_polarisation": {"across c": 1.77, "along c": 1.75}, "birefringence_at_long_wavelengths": 0.017, "birefringence_at_589_nm": 0.021, "abbe_number": 30, "onset_of_direct_absorption_at_1_per_μm_eV": 4.16, "onset_above_band_gap_eV": 0.43, "onset_of_direct_absorption_at_10_per_μm_eV": 5.32, "direct_absorption_at_589_nm_per_μm": 0, "efficiency_of_an_ideal_solar_cell_0.5_μm_thick_by_direct_absorption_percent": 0.0}, "structure": {"cell": {"a": 6.407, "c": 7.309}, "sites": [["Rb", "1a", 0, 0, 0], ["Mg", "1d", "1/3", "2/3", 0.5], ["Mo", "1f", "2/3", "1/3", 0.5], ["Cl", "6l", 0.3644, 0.0028, 0.6929]], "relaxed_in": "r²SCAN+U+rVV10 (U = 2.7 eV on Mo)", "starting_structure": "a calculated one from the Alexandria database"}, "ground_state": {"method": "r²SCAN+U+rVV10", "program": "dft", "energy_above_hull_meV_per_atom": 14, "magnetic_order": "ferromagnetic", "kind_of_order_is_decided_in_this_method": false}, "notes_on_the_results": {"notes": ["Every transition is moved up by 0.19 eV, which makes the least direct gap 4.13 eV, as in HSE06. The band gap in HSE06 is 3.73 eV, and without a phonon or the flip of a spin nothing is absorbed between the two.", "The transition across r²SCAN+U+rVV10's least direct gap, at a point near k = (0.51, −0.25, 0.27), is weak: its Kane energy 2|p|²/m is 0.01 eV, as a mean over polarisations (0.01 across c and 0.02 along c). The first transition at that point whose mean Kane energy is 1 eV or more lies 1.76 eV higher.", "Up to 11 eV, the mean ε₂, smoothed by 0.1 eV, has 5 peaks, of which the lowest in energy and the most prominent are 0.32 at 4.3 eV, 3.2 at 5.9 eV, 3.3 at 6.8 eV and 3.4 at 10.0 eV.", "The remaining notes are on the crystal's structure and ground state.", "The magnetic order is undecided, since the lowest states are too close to rank with confidence.", "The gap depends on the order: in r²SCAN+U+rVV10 and on the same k-points, another state, with opposed spins and no net moment, has a gap that is 0.09 eV wider.", "The gap in r²SCAN+U+rVV10 may be too narrow, but a U on Mo or W can also open a gap in a crystal that is really a metal."]}, "run_times": {"this_property": ["HSE06 single point with band energies (9 atoms, 3×3×3 k-mesh, bands at 4 k-points, spin-polarised): 33 s on 16 vCPUs (Intel Xeon).", "PBEsol+U single point (9 atoms, 12 k-points, spin-polarised): 7 s on 4 vCPUs (Intel Xeon).", "HSE06 single point (9 atoms, 3×3×3 k-mesh, spin-polarised): 16 s on 16 vCPUs (Intel Xeon).", "r²SCAN+U+rVV10 single point with independent-particle optics (9 atoms, 192 k-points, 91 bands, k·p interpolation between the k-points, spin-polarised): 37 s on 16 vCPUs (Intel Xeon).", "r²SCAN+U+rVV10 single point with independent-particle optics (9 atoms, 192 k-points, 1 k-point for the optics, 28 empty bands, spin-polarised): 27 s on 16 vCPUs (Intel Xeon).", "Together these used 31 vCPU-minutes."]}}